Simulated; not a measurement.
{"formula": "ScMgRh2", "space_group": "P4/mmm", "property": "relaxed structure and formation energy", "method": {"name": "r²SCAN", "program": "dft", "known_error": "On alloys and other crystals with few anions or none in our tests, it missed measured formation enthalpies by 0.05 eV per atom and volumes by 1.5% on average. Its competing phases and elements may have used any of our builds. Put on one zero, their energies agreed within 0.13 meV per atom in nine of ten, but about one magnetic run in fifty ended in another state."}, "notes": ["A learned potential took the relaxation's first steps, and DFT finished it. No distortion of lower symmetry was looked for, except any that an order of spins or orbitals brings, so the crystal may be unstable against one.", "The hull is built from a list of measured and predicted phases of these elements, in the same method. Most of those were relaxed by a learned potential and then loosely by DFT, which in a few left the potential's cell as it was.", "In our tests the cohesive energies of 22 transition metals missed by 0.4 eV per atom on average, and a compound carries its elements' errors in proportion.", "The states at the Fermi level are averaged over about 0.1 eV.", "The formation energy is relative to hcp Sc (ferromagnetic in r²SCAN, unlike the real metal; the moments lower that metal by about 40 meV per Sc atom), hcp Mg and fcc Rh."], "caution": "Some of these results are doubtful; see the notes after them.", "values": {"formation_energy_eV_per_atom": -0.838, "energy_above_hull_meV_per_atom": 0, "cohesive_energy_eV_per_atom": 4.99, "band_gap_eV": 0.0, "states_at_fermi_level_per_eV_per_atom": 0.35, "unenhanced_sommerfeld_coefficient_mJ_per_K2_per_mol_of_atoms": 0.82, "density_g_per_cm3": 7.34, "volume_Å3_per_atom": 15.56, "magnetic_order": "none", "dimensions_of_bonding": 3, "is_polar": false, "nearest_neighbours_Å": {"Mg–Rh": 2.72, "Sc–Rh": 2.72}, "neighbours": {"Sc": "8 Rh at 2.72 Å, 4 Mg at 3.12 Å and 2 Sc at 3.19 Å", "Mg": "8 Rh at 2.72 Å, 4 Sc at 3.12 Å and 2 Mg at 3.19 Å", "Rh": "4 Sc at 2.72 Å, 4 Mg at 2.72 Å and 6 Rh (4 at 3.12 and 2 at 3.19 Å)"}, "lowest_mixture_of_other_formulas": [{"formula": "ScMg2Rh3", "space_group": "P-3m1", "share_of_atoms": 0.5, "formation_energy_eV_per_atom": -0.731, "structure_is_from": "Alexandria"}, {"formula": "Sc2MgRh3", "space_group": "P-3m1", "share_of_atoms": 0.5, "formation_energy_eV_per_atom": -0.94, "structure_is_by_analogy": true}], "energy_above_that_mixture_meV_per_atom": -2}, "structure": {"cell": {"a": 4.418, "c": 3.189}, "sites": [["Sc", "1a", 0, 0, 0], ["Mg", "1c", 0.5, 0.5, 0], ["Rh", "2e", 0, 0.5, 0.5]], "relaxed_in": "r²SCAN", "before_relaxation": {"source": "a calculated one from the Alexandria database", "space_group": "P4/mmm", "cell": {"a": 4.443, "c": 3.221}, "sites": [["Sc", "1a", 0, 0, 0], ["Mg", "1c", 0.5, 0.5, 0], ["Rh", "2e", 0, 0.5, 0.5]]}}, "notes_on_the_results": {"notes": ["Another structure of this formula, one from the Materials Project in space group Fm-3m, is level with the crystal, and has nearly the same volume.", "No lower state came from starting with parallel spins."]}, "run_times": {"relaxation_and_ground_state": ["The learned potential PET-MAD, first guess at the structure, which DFT may not use (4 atoms): 11 s on 4 vCPUs (Intel Xeon).", "r²SCAN single point, 4 runs (4 atoms): from 4 s (175 k-points, spin-polarised) to 8 s (504 k-points, spin-polarised, light settings) on 4 vCPUs (AMD EPYC), summing to 25 s.", "r²SCAN relaxation (4 atoms, 588 k-points, 5 steps): 7 s on 4 vCPUs (AMD EPYC).", "r²SCAN relaxation (4 atoms, 3,328 k-points, 6 steps): 10 s on 16 vCPUs (AMD EPYC).", "r²SCAN single point with band energies (4 atoms, 686 k-points, bands at 328 k-points): 10 s on 4 vCPUs (AMD EPYC).", "Together these used 6.2 vCPU-minutes."]}}